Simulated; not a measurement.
{"stack_from_the_bottom_up": "Ta(110) | Si-terminated CoSi2(111)", "subject": "The electrical resistance and the adhesion of a clean, sharp join of two conductors, as at the floor of a via in a chip's wiring.", "series": ["Sharp joins with Ta(110) (what changes is the other conductor, and with it the match of the lattices)", "Sharp joins with Si-terminated CoSi2(111) (what changes is the other conductor, and with it the match of the lattices)"], "method": {"structure": "Plane-wave PAW r²SCAN in our DFT code, at 0 K, with a smooth cutoff centred on 510 eV and no spin–orbit coupling. The slab has 100 atoms and 61 Å², with vacuum beyond it and a dipole correction. Its crystals share one plane lattice, at which each bulk was relaxed along the normal. Each lead's outer planes keep that bulk's spacing, and the upper ones move as one block. The rest was relaxed with 14 k-points in the plane and 0.2 eV of Gaussian smearing, without spin.", "search": "The learned potentials PET-MAD-XS and PET-MAD proposed forms, in 360 relaxations and short anneals. Those varied each crystal's translation and twin, and the number of each lead's atoms at its face (by whole formula units), which come from or go to its bulk. 2 of 2 independent searches ended within 0.01 J/m² of PET-MAD's lowest. r²SCAN relaxed 6 forms, and the lowest that kept both leads' crystals whole is given, whose start PET-MAD had put 0.05 J/m² over its own. The faces, their terminations and orientation, and the repeat were chosen, and not searched. The interfaces were kept sharp, so mixing and reaction weren't tried.", "resistance": "Landauer transmission at zero bias between two semi-infinite perfect crystals, from plane-wave PAW DFT in our DFT code, in r²SCAN, PBEsol, LAK (the meta-GGA of Lebeda, Aschebrock and Kümmel) and PBEsol+SOC (with spin–orbit coupling), all on one structure. The junction's potential comes from a slab of 177 atoms, with about 15 Å or more of each crystal, k-points that span 38 Å or more, a Gaussian smearing of 0.1 eV and no search for lower electronic states. Each crystal's potential comes from a bulk run of its own. The plane waves fade out smoothly around 510 eV in r²SCAN, 390 eV in PBEsol, 570 eV in LAK and 390 eV in PBEsol+SOC. The conductance per area, G, is averaged over the electrons' energies at 300 K, with the atoms at rest, and is summed over 82 inequivalent k-points in r²SCAN, on a fixed mesh of 16×10. With G₁ and G₂ the perfect crystals' ballistic conductances, the specific resistance is 1/G − (1/G₁ + 1/G₂)/2, a formula that takes the arriving electrons' directions to be randomised. 1 fΩ m² is 10⁻¹⁵ Ω m².", "adhesion": "The work of adhesion parts two materials. A bare lead is left with a perfect, pure face, for which any atoms come from or go to its bulk. Each half keeps the stack's plane lattice, and was shaken and relaxed by r²SCAN, with no search for reconstructions. The energies are single points with 28 k-points and 0.15 eV of smearing, extrapolated to none, each with a search for lower electronic states, which tries other magnetic orders in r²SCAN only. PBEsol and RPBE use r²SCAN's structures, scaled evenly to their own mean volume of the two leads."}, "checks_and_errors": {"resistance": "This method missed its lab check. On sharp joins of 27 pairs of elemental metals, the main method differed from the resistances measured in cold, mostly sputtered multilayers by a factor of 1.8 on average, with 16 too high, and several off by over threefold. A magnet counted by a quarter of the sum of its two spins' resistances. Without the 4 pairs that mix most in those samples the mean factor was 1.6. Where two pairs' measurements differ by over 75%, it ordered them rightly 83% of the time. Through a layer of h-BN it was many orders of magnitude under the one measurement, whose transferred sheet may not have been in clean contact. We found no usable measurement for a conducting liner, a residue or a compound's join. As a second code, SIESTA with TBtrans repeated 88 of our smaller junctions in PBEsol, on the same structures and by the same formula. Of those, 53 had a liner or residue, and 81 were drawn at random. It gave no result on 2 more. It hadn't finished 2 more. Our DFT code's whole resistance differed from SIESTA's by a median 1.9%, and by at most 17%.", "adhesion": "Works of adhesion missed our lab check, on 12 similar pairs, nearly all with Cu. Clean cells at 0 K differed from the measurements, most of which were made hot, by 99% of their size on average (10 too high).", "our_tests_of_these_stacks": "In 12 stacks, longer leads with refined k-points moved the resistance by under 4%, but by 9% through graphene. In eight, denser k-points moved the work by under 1%. Relaxing 4 Å more of each lead moved the work by up to 3%, and the resistance by up to 4% in six joins and by 5, 9 and 21% through three crystalline films. In 12 joins drawn at random, a search of twice the effort from another seed found a form over 0.01 J/m² lower once, by 0.02 J/m². Another orientation can change both values far more. ", "limits": "A real join is often rough, mixed or contaminated. A small repeat has no widely spaced misfit dislocations, and fixes the crystals' orientation and strain."}, "layers_in_r²SCAN": {"lower Ta": {"crystal": "bcc", "surface_cells": 8, "principal_strains_in_the_plane_percent": [0.3, -0.8], "strain_along_the_normal_percent": 0.3}, "upper CoSi2": {"crystal": "fluorite", "surface_cells": 5, "principal_strains_in_the_plane_percent": [0.8, -0.3], "strain_along_the_normal_percent": -0.2, "least_angle_between_its_closest_rows_and_those_of_the_crystal_below_deg": 25}, "atoms_added_to_the_lower_and_the_upper_lead's_perfect_face": [0, 0]}, "resistance": {"by_method": {"r²SCAN": {"specific_resistance_fOhm_m2": 1.4, "conductance_per_fOhm_m2": 0.4352, "perfect_crystal's_ballistic_conductance_per_fOhm_m2": {"lower Ta": 1.7, "upper CoSi2": 0.826}, "percent_of_channels_reflected": {"lower Ta": 74.4, "upper CoSi2": 47.3}, "percent_that_must_reflect_for_want_of_a_channel_at_the_same_wavevector_of_this_cell": {"lower Ta": 52.0, "upper CoSi2": 0.0}, "change_in_the_resistance_on_every_other_k_point_percent": 0.2}, "PBEsol": {"specific_resistance_fOhm_m2": 1.35, "conductance_per_fOhm_m2": 0.4481, "perfect_crystal's_ballistic_conductance_per_fOhm_m2": {"lower Ta": 1.75, "upper CoSi2": 0.836}, "percent_of_channels_reflected": {"lower Ta": 74.3, "upper CoSi2": 46.4}, "percent_that_must_reflect_for_want_of_a_channel_at_the_same_wavevector_of_this_cell": {"lower Ta": 52.0, "upper CoSi2": 0.0}, "change_in_the_resistance_on_every_other_k_point_percent": -0.1}, "LAK": {"specific_resistance_fOhm_m2": 1.45, "conductance_per_fOhm_m2": 0.4228, "perfect_crystal's_ballistic_conductance_per_fOhm_m2": {"lower Ta": 1.62, "upper CoSi2": 0.819}, "percent_of_channels_reflected": {"lower Ta": 73.9, "upper CoSi2": 48.4}, "percent_that_must_reflect_for_want_of_a_channel_at_the_same_wavevector_of_this_cell": {"lower Ta": 49.0, "upper CoSi2": 0.0}, "change_in_the_resistance_on_every_other_k_point_percent": -0.6}, "PBEsol+SOC": {"specific_resistance_fOhm_m2": 1.36, "conductance_per_fOhm_m2": 0.4457, "perfect_crystal's_ballistic_conductance_per_fOhm_m2": {"lower Ta": 1.74, "upper CoSi2": 0.834}, "percent_of_channels_reflected": {"lower Ta": 74.3, "upper CoSi2": 46.6}, "percent_that_must_reflect_for_want_of_a_channel_at_the_same_wavevector_of_this_cell": {"lower Ta": 52.0, "upper CoSi2": 1.0}, "change_in_the_resistance_on_every_other_k_point_percent": -0.1}}, "range_across_methods_as_percent_of_their_mean": 7.1, "what_it_adds_to_a_via_of_10_by_10_nm_in_r²SCAN_ohm": 14.0, "specific_resistance_if_the_join_scattered_every_electron_at_random_from_r²SCAN's_leads_fOhm_m2": 0.899}, "adhesion": {"lower Ta | upper CoSi2": {"work_of_adhesion_J_m2": {"r²SCAN": 3.83, "PBEsol": 3.91, "RPBE": 3.21}, "work_functions_of_the_parted_faces_in_r²SCAN_eV": {"lower half": 4.85, "upper half": 5.16}}}, "with_copper_for_comparison": {"Ta(110) | Cu(111)": {"specific_resistance_fOhm_m2": {"r²SCAN": 0.887, "PBEsol": 0.807, "LAK": 1.02, "PBEsol+SOC": 0.823}, "work_of_adhesion_J_m2": {"r²SCAN": 3.51, "PBEsol": 3.65, "RPBE": 2.79}}, "Cu(111) | Si-terminated CoSi2(111)": {"specific_resistance_fOhm_m2": {"r²SCAN": 1.72, "PBEsol": 1.65, "LAK": 1.78}, "work_of_adhesion_J_m2": {"r²SCAN": 2.65, "PBEsol": 2.8, "RPBE": 1.95}}}, "bonds_and_charges_in_r²SCAN": {"lower Ta | upper CoSi2": {"spacing_of_the_two_first_layers_A": 2.08, "their_ranges_of_heights_A": [0.21, 0.17], "pairs_of_the_two_materials": {"Ta-Si": {"shortest_A": 2.45, "within_3.07_A": {"per_nm2": 22.8, "mean_A": 2.71}}, "Ta-Co": {"shortest_A": 2.79, "within_3.3_A": {"per_nm2": 17.9, "mean_A": 3.04}}}, "atoms_at_the_interface": {"lower Ta": {"Ta": {"atoms": 8, "mean_bader_charge_e": 0.28}}, "upper CoSi2": {"Si": {"atoms": 5, "mean_bader_charge_e": 0.0}}}}, "the leads' deeper relaxed planes": {"lower Ta": {"Ta": {"atoms": 16, "mean_bader_charge_e": 0.03}}, "upper CoSi2": {"Si": {"atoms": 15, "mean_bader_charge_e": 0.55}, "Co": {"atoms": 5, "mean_bader_charge_e": -1.14}}}, "net_bader_charge_e_per_nm2": {"lower Ta": 4.4, "upper CoSi2": -4.4}}, "structure": {"about": "The relaxed slab. Its first 16 atoms and its next 30 are perfect crystal, which the lower and the upper lead continue.", "cell_A": [[6.5599, 0.0, 0.0], [-3.28, 9.372, 0.0], [0.0, 0.0, 36.0]], "atoms_A": [["Ta", 0.0, 0.0, 8.844], ["Ta", 1.64, 2.343, 8.844], ["Ta", 3.28, 4.686, 8.844], ["Ta", -1.64, 7.029, 8.844], ["Ta", 3.28, 0.0, 8.844], ["Ta", 4.92, 2.343, 8.844], ["Ta", 0.0, 4.686, 8.844], ["Ta", 1.64, 7.029, 8.844], ["Ta", 1.64, 0.0, 6.5], ["Ta", 3.28, 2.343, 6.5], ["Ta", -1.64, 4.686, 6.5], ["Ta", 0.0, 7.029, 6.5], ["Ta", 4.92, 0.0, 6.5], ["Ta", 0.0, 2.343, 6.5], ["Ta", 1.64, 4.686, 6.5], ["Ta", 3.28, 7.029, 6.5], ["Si", 0.789, 0.927, 23.918], ["Si", 4.069, 2.801, 23.918], ["Si", 0.789, 4.676, 23.918], ["Si", 4.069, 6.55, 23.918], ["Si", 0.789, 8.425, 23.918], ["Co", 2.968, 8.425, 24.68], ["Co", 2.968, 0.927, 24.68], ["Co", -0.312, 2.801, 24.68], ["Co", 2.968, 4.676, 24.68], ["Co", -0.312, 6.55, 24.68], ["Si", 5.147, 0.927, 25.442], ["Si", 1.867, 2.801, 25.442], ["Si", -1.413, 4.676, 25.442], ["Si", 1.867, 6.55, 25.442], ["Si", -1.413, 8.425, 25.442], ["Si", 2.965, 0.927, 26.982], ["Si", -0.315, 2.801, 26.982], ["Si", 2.965, 4.676, 26.982], ["Si", -0.315, 6.55, 26.982], ["Si", 2.965, 8.425, 26.982], ["Co", -1.416, 8.425, 27.744], ["Co", 5.144, 0.927, 27.744], ["Co", 1.864, 2.801, 27.744], ["Co", -1.416, 4.676, 27.744], ["Co", 1.864, 6.55, 27.744], ["Si", 0.763, 0.927, 28.506], ["Si", 4.043, 2.801, 28.506], ["Si", 0.763, 4.676, 28.506], ["Si", 4.043, 6.55, 28.506], ["Si", 0.763, 8.425, 28.506], ["Ta", -1.664, 9.35, 15.856], ["Ta", 3.294, 2.424, 15.884], ["Ta", -1.509, 4.685, 15.939], ["Ta", 0.02, 7.105, 15.729], ["Ta", 4.896, 0.022, 15.856], ["Ta", 0.02, 2.267, 15.726], ["Ta", 1.563, 4.686, 15.886], ["Ta", 3.294, 6.948, 15.883], ["Ta", 3.274, -0.004, 13.491], ["Ta", 4.908, 2.342, 13.499], ["Ta", 0.007, 4.686, 13.506], ["Ta", 1.662, 7.019, 13.487], ["Ta", -0.005, 0.003, 13.491], ["Ta", 1.664, 2.354, 13.487], ["Ta", 3.288, 4.686, 13.539], ["Ta", -1.651, 7.029, 13.5], ["Ta", 4.919, 0.004, 11.168], ["Ta", 0.001, 2.347, 11.167], ["Ta", 1.644, 4.687, 11.175], ["Ta", 3.282, 7.026, 11.177], ["Ta", 1.639, -0.003, 11.168], ["Ta", 3.282, 2.347, 11.177], ["Ta", -1.64, 4.686, 11.18], ["Ta", 0.002, 7.025, 11.168], ["Si", 3.037, 0.837, 17.885], ["Si", -0.416, 3.043, 18.014], ["Si", 3.146, 4.682, 17.846], ["Si", -0.416, 6.322, 18.014], ["Si", 3.037, 8.528, 17.886], ["Co", -1.352, 8.361, 18.444], ["Co", 5.209, 1.003, 18.445], ["Co", 1.847, 2.787, 18.316], ["Co", -1.495, 4.682, 18.897], ["Co", 1.848, 6.577, 18.315], ["Si", 0.814, 0.942, 19.302], ["Si", 3.982, 2.754, 19.363], ["Si", 0.833, 4.681, 19.358], ["Si", 3.982, 6.61, 19.362], ["Si", 0.813, 8.421, 19.301], ["Si", 5.176, 0.939, 20.822], ["Si", 1.879, 2.801, 20.81], ["Si", -1.383, 4.68, 21.075], ["Si", 1.879, 6.56, 20.809], ["Si", -1.385, 8.421, 20.822], ["Co", 0.802, 8.433, 21.569], ["Co", 0.802, 0.927, 21.569], ["Co", 4.04, 2.779, 21.622], ["Co", 0.826, 4.681, 21.614], ["Co", 4.04, 6.579, 21.621], ["Si", 2.96, 0.904, 22.38], ["Si", -0.303, 2.783, 22.382], ["Si", 2.971, 4.679, 22.403], ["Si", -0.302, 6.577, 22.382], ["Si", 2.961, 8.455, 22.379]]}, "run_times": ["r²SCAN relaxation of a bulk crystal, in our DFT code (1 atoms): 7 s on 16 vCPUs (AMD EPYC).", "r²SCAN relaxation of a bulk crystal, in our DFT code (3 atoms): 5 s on 8 vCPUs (AMD EPYC).", "r²SCAN relaxation of the bulk crystals on their common plane lattice, in our DFT code (3 atoms): 73 s on 16 vCPUs (Intel Xeon 6975P-C).", "search for the stack's forms with the learned potentials PET-MAD-XS and PET-MAD, 2 runs (100 atoms): 624 to 684 s each on 16 vCPUs (AMD EPYC).", "r²SCAN relaxation of the stack, in our DFT code, 6 runs (100 to 103 atoms): 722 to 1,854 s each on 16 vCPUs (AMD EPYC, AMD EPYC 9755, Intel Xeon, Intel Xeon 6975P-C).", "r²SCAN single point of a strained bulk crystal, in our DFT code (3 atoms): 34 s on 16 vCPUs (AMD EPYC).", "r²SCAN single point, in our DFT code, in which at least one calculation stopped for want of memory: 816 s on 16 vCPUs (Intel Xeon 6975P-C).", "r²SCAN single point, in our DFT code (100 atoms): 77 s on one H100.", "r²SCAN relaxation of one of the parted halves, in our DFT code, 2 runs (40 to 60 atoms): 80 to 176 s each on 16 vCPUs (Intel Xeon).", "r²SCAN single point, in our DFT code, 2 runs (40 to 60 atoms): 625 to 883 s each on 16 vCPUs (AMD EPYC, Intel Xeon).", "PBEsol relaxation of a bulk crystal, in our DFT code (1 atoms): 5 s on 16 vCPUs (AMD EPYC 9R45).", "PBEsol relaxation of a bulk crystal, in our DFT code (3 atoms): 8 s on 8 vCPUs (AMD EPYC).", "PBEsol single point, in our DFT code, 3 runs (40 to 100 atoms): 434 to 4,405 s each on 16 vCPUs (AMD EPYC 9755, Intel Xeon, Intel Xeon Platinum 8488C).", "RPBE relaxation of a bulk crystal, in our DFT code (1 atoms): 7 s on 16 vCPUs (Intel Xeon).", "RPBE relaxation of a bulk crystal, in our DFT code (3 atoms): 11 s on 8 vCPUs (AMD EPYC).", "RPBE single point, in our DFT code, 2 runs (40 to 60 atoms): 354 to 451 s each on 16 vCPUs (AMD EPYC, Intel Xeon 6975P-C).", "RPBE single point, in our DFT code, in which at least one calculation stopped for want of memory: 1,047 s on 16 vCPUs (Intel Xeon).", "RPBE single point, in our DFT code (100 atoms): 777 s on 32 vCPUs (Intel Xeon).", "r²SCAN transmission in our DFT code (177 atoms): 86 s on one H100.", "PBEsol transmission in our DFT code (177 atoms): 72 s on one H100.", "LAK transmission in our DFT code (177 atoms): 100 s on one H100.", "PBEsol+SOC transmission in our DFT code (177 atoms): 414 s on one H100."]}